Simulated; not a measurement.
{"material": "amorphous AlLuO₃ on 4H-SiC", "family": "amorphous insulators on GaN and silicon carbide", "design": {"channel": "4H-SiC", "host": "Lu", "guest": "Al", "share": 0.5, "nitrogen": 0}, "what": "one cell of amorphous AlLuO₃", "formula": "Al22Lu22O66", "method": "Quenched from the melt with the learned potential PET-MAD, which also gave the vibrations, and relaxed with its cell in r²SCAN (our DFT code). The gap with vibrations is from one snapshot, so its difference from the gap at rest is noisy. A gap is at Γ. It passes over one filled level for every 20 anions, and up to as many empty ones that are spread over fewer than ten atoms. The optical permittivity is from r²SCAN in VASP.", "check_against_measurements": {"summary": "Barriers for holes were compared with 18 photoemission values from three groups, mostly of simple oxides on GaN. A change of insulator within one group's values was 0.63 eV off, against 1.03 eV for predicting no change, but among the metal oxides alone it was hardly better than predicting no change. Barriers for electrons failed the same check (1.6 eV off, no better than no change), and oxynitrides, the interface's own dipole and the other properties are unchecked.", "properties": {"barrier for holes": {"bar": "missed, with an error in a change of 0.63 eV, where 0.5 was allowed and predicting no change gives 1.03", "least_change_taken_as_resolved": "0.65 eV"}}, "failed": {"barrier for electrons": "an error in a change of 1.63 eV, against a bar of 0.50 and 1.60 for predicting no change"}}, "known_limit": "Against 12 measured cases on GaN and SiC, ten of this method's conduction edges were within about 0.8 eV, as often high as low. MgO's was about 3 eV too low, and that of an oxide of Al and Ti 1.5 eV too high. So a change in the barrier for electrons between insulators was no better than predicting none.", "caveats": ["By our own rule, a cell is partly crystallised if its cations' strongest Bragg peak is over half a perfect crystal's. Glassy ones have 0.15 to 0.4 of it, and some lie between.", "The hybrid's gaps of these glasses can miss those of real films by about 2 eV either way. Silica's is 9.9 eV against a measured 8.9 (Afanas'ev and Stesmans, 2000), and MgO's barriers on GaN are 2.3 eV for holes and 0.1 for electrons, against a measured 1.2 and 2.8 (Supardan and colleagues, 2019)."], "quench_ps": 14.4, "partly_crystallised": false, "density_g_cm3": 6.832, "optical_permittivity_zz": 3.331, "gap_ev": {"r2scan": 4.308, "hse06": 5.403, "dielectric_dependent_pbe0": 6.629, "dielectric_dependent_pbe0_with_vibrations": 6.614}, "cations": {"Al": {"anions_around": 4.5, "median_bond_angstrom": 1.796}, "Lu": {"anions_around": 6.773, "median_bond_angstrom": 2.259}}, "largest_force_left_ev_angstrom": 0.037, "structure_from_learned_potential": {"lattice_angstrom": [[11.06, 0.0, 0.0], [0.0, 11.06, 0.0], [0.0, 0.0, 11.06]], "sites_fractional": [["Al", 0.6074, 0.3378, 0.671], ["O", 0.6016, 0.813, 0.4525], ["O", 0.4631, 0.0962, 0.7515], ["Lu", 0.3673, 0.9975, 0.505], ["O", 0.4755, 0.2874, 0.6037], ["Lu", 0.8789, 0.9837, 0.3826], ["O", 0.2215, 0.1085, 0.783], ["O", 0.0877, 0.6466, 0.5273], ["Lu", 0.7341, 0.4162, 0.3883], ["O", 0.766, 0.7048, 0.8494], ["O", 0.2678, 0.4346, 0.5085], ["O", 0.6325, 0.7183, 0.1], ["O", 0.9448, 0.4226, 0.3193], ["Lu", 0.2286, 0.5723, 0.6539], ["O", 0.3402, 0.872, 0.3596], ["Al", 0.1568, 0.71, 0.1859], ["Lu", 0.9951, 0.7, 0.8976], ["Lu", 0.6305, 0.8253, 0.2636], ["Lu", 0.0275, 0.0705, 0.7979], ["O", 0.9706, 0.8773, 0.8056], ["Lu", 0.5133, 0.5696, 0.1453], ["O", 0.5302, 0.075, 0.4842], ["O", 0.6461, 0.8928, 0.7017], ["Lu", 0.7821, 0.5549, 0.719], ["O", 0.0261, 0.6345, 0.2589], ["Al", 0.1032, 0.1155, 0.4983], ["O", 0.8253, 0.3851, 0.842], ["Al", 0.8138, 0.2235, 0.811], ["O", 0.3886, 0.6792, 0.5439], ["Lu", 0.9089, 0.6596, 0.4116], ["O", 0.6488, 0.2365, 0.7989], ["O", 0.6127, 0.2372, 0.0737], ["Lu", 0.7763, 0.9075, 0.8489], ["Al", 0.5015, 0.9161, 0.9972], ["Lu", 0.1394, 0.5008, 0.3778], ["O", 0.9195, 0.0103, 0.1753], ["Al", 0.9981, 0.2188, 0.0457], ["Al", 0.303, 0.3907, 0.1127], ["O", 0.2482, 0.645, 0.3099], ["O", 0.3494, 0.8985, 0.6715], ["O", 0.8492, 0.5611, 0.0408], ["O", 0.7341, 0.2742, 0.5828], ["Al", 0.3425, 0.0047, 0.7899], ["O", 0.0593, 0.1947, 0.2031], ["O", 0.4857, 0.9163, 0.1542], ["Lu", 0.7555, 0.1024, 0.1119], ["Al", 0.7524, 0.6817, 0.0075], ["O", 0.9721, 0.5544, 0.7826], ["O", 0.8776, 0.8116, 0.5387], ["O", 0.8641, 0.4648, 0.5505], ["Al", 0.3632, 0.7142, 0.3911], ["Al", 0.9448, 0.2624, 0.2973], ["O", 0.3898, 0.5968, 0.7855], ["Al", 0.4877, 0.4863, 0.8502], ["O", 0.5918, 0.5094, 0.9707], ["O", 0.3727, 0.0221, 0.955], ["Al", 0.8983, 0.3088, 0.578], ["O", 0.249, 0.0314, 0.1758], ["O", 0.6837, 0.0124, 0.2683], ["O", 0.6572, 0.4404, 0.2003], ["O", 0.1012, 0.099, 0.9941], ["Lu", 0.4934, 0.1957, 0.9185], ["Al", 0.598, 0.6402, 0.459], ["O", 0.4981, 0.6661, 0.3177], ["O", 0.2561, 0.1545, 0.5192], ["O", 0.4237, 0.3867, 0.2238], ["Lu", 0.2964, 0.2712, 0.693], ["O", 0.5882, 0.2543, 0.3449], ["Lu", 0.2928, 0.6829, 0.9398], ["Al", 0.0159, 0.401, 0.8147], ["O", 0.9613, 0.2614, 0.7228], ["O", 0.6043, 0.4786, 0.7355], ["O", 0.7422, 0.0087, 0.507], ["O", 0.6423, 0.993, 0.9726], ["O", 0.1628, 0.7198, 0.7849], ["Al", 0.9265, 0.8495, 0.1618], ["O", 0.8604, 0.8074, 0.0267], ["Al", 0.3367, 0.9006, 0.2016], ["Al", 0.6591, 0.1132, 0.393], ["O", 0.8767, 0.1542, 0.9484], ["Al", 0.0879, 0.0299, 0.2113], ["O", 0.1774, 0.4228, 0.202], ["Al", 0.2547, 0.1079, 0.0343], ["O", 0.4183, 0.3447, 0.8336], ["O", 0.7338, 0.6092, 0.3729], ["O", 0.3565, 0.5196, 0.0301], ["O", 0.8124, 0.1838, 0.3453], ["Lu", 0.0061, 0.4833, 0.1286], ["O", 0.6665, 0.6784, 0.6086], ["O", 0.815, 0.0718, 0.7478], ["Lu", 0.7441, 0.3998, 0.0184], ["O", 0.0825, 0.8572, 0.1846], ["O", 0.8413, 0.8136, 0.2905], ["O", 0.0714, 0.022, 0.3728], ["O", 0.0415, 0.3563, 0.9699], ["Lu", 0.6342, 0.0844, 0.6563], ["O", 0.4526, 0.8064, 0.8943], ["O", 0.1133, 0.6396, 0.0385], ["Al", 0.5622, 0.3127, 0.2028], ["O", 0.1641, 0.4067, 0.7418], ["O", 0.87, 0.2903, 0.1347], ["Al", 0.7154, 0.8405, 0.5624], ["O", 0.0026, 0.2409, 0.473], ["O", 0.2932, 0.775, 0.1156], ["O", 0.569, 0.4788, 0.4712], ["Lu", 0.0525, 0.8182, 0.6356], ["O", 0.3267, 0.2473, 0.0439], ["Lu", 0.4295, 0.3592, 0.4371], ["Lu", 0.4883, 0.7513, 0.7015], ["O", 0.0631, 0.0095, 0.6117]]}, "structure_after_r2scan": {"lattice_angstrom": [[11.03, 0.365, -0.083], [0.365, 10.925, 0.118], [-0.083, 0.118, 11.105]], "sites_fractional": [["Al", 0.6017, 0.3956, 0.6052], ["O", 0.5892, 0.8425, 0.4496], ["O", 0.4625, 0.1065, 0.7544], ["Lu", 0.4055, 0.9547, 0.5002], ["O", 0.4904, 0.2922, 0.6026], ["Lu", 0.8831, 0.9849, 0.3882], ["O", 0.2228, 0.1051, 0.7735], ["O", 0.0876, 0.6458, 0.5304], ["Lu", 0.7351, 0.437, 0.3613], ["O", 0.7707, 0.7124, 0.8458], ["O", 0.2654, 0.4069, 0.5254], ["O", 0.6267, 0.7452, 0.0805], ["O", 0.9338, 0.4213, 0.31], ["Lu", 0.1988, 0.5534, 0.6741], ["O", 0.3252, 0.8589, 0.3589], ["Al", 0.163, 0.695, 0.1909], ["Lu", 0.992, 0.7047, 0.8939], ["Lu", 0.6445, 0.8241, 0.2659], ["Lu", 0.0309, 0.0753, 0.798], ["O", 0.9655, 0.8838, 0.8018], ["Lu", 0.4979, 0.5999, 0.1266], ["O", 0.5179, 0.0975, 0.4618], ["O", 0.6377, 0.9104, 0.6975], ["Lu", 0.7888, 0.5599, 0.7161], ["O", 0.0287, 0.6306, 0.2638], ["Al", 0.1168, 0.1099, 0.4941], ["O", 0.8318, 0.3983, 0.8395], ["Al", 0.8083, 0.236, 0.8075], ["O", 0.4297, 0.6897, 0.5323], ["Lu", 0.9103, 0.6602, 0.4175], ["O", 0.658, 0.2534, 0.8612], ["O", 0.6019, 0.2375, 0.0932], ["Lu", 0.7698, 0.9235, 0.8396], ["Al", 0.516, 0.8897, 0.0094], ["Lu", 0.1425, 0.4822, 0.3837], ["O", 0.9245, 0.0097, 0.1736], ["Al", 0.9954, 0.2134, 0.0446], ["Al", 0.297, 0.3781, 0.122], ["O", 0.2533, 0.622, 0.3182], ["O", 0.3677, 0.891, 0.6802], ["O", 0.8312, 0.5546, 0.0442], ["O", 0.7398, 0.2934, 0.6046], ["Al", 0.3526, 0.0044, 0.7896], ["O", 0.0589, 0.1901, 0.2004], ["O", 0.4843, 0.9134, 0.1633], ["Lu", 0.7546, 0.1015, 0.1003], ["Al", 0.7549, 0.6919, 0.0038], ["O", 0.983, 0.557, 0.7747], ["O", 0.8742, 0.8203, 0.5376], ["O", 0.8712, 0.4756, 0.5436], ["Al", 0.3648, 0.7002, 0.3867], ["Al", 0.9422, 0.2581, 0.2918], ["O", 0.3741, 0.5893, 0.7803], ["Al", 0.4873, 0.4762, 0.8371], ["O", 0.5752, 0.5215, 0.9599], ["O", 0.3769, 0.0092, 0.9535], ["Al", 0.904, 0.3141, 0.5745], ["O", 0.2482, 0.0229, 0.1728], ["O", 0.69, 0.0179, 0.2648], ["O", 0.6302, 0.4561, 0.1921], ["O", 0.1064, 0.0966, 0.9866], ["Lu", 0.4954, 0.1881, 0.9327], ["Al", 0.5897, 0.6562, 0.464], ["O", 0.5027, 0.6739, 0.3093], ["O", 0.2751, 0.1331, 0.5023], ["O", 0.4012, 0.35, 0.2466], ["Lu", 0.3063, 0.2667, 0.6992], ["O", 0.6043, 0.2745, 0.3557], ["Lu", 0.2881, 0.6767, 0.938], ["Al", 0.0091, 0.3954, 0.8217], ["O", 0.9618, 0.2618, 0.7228], ["O", 0.5999, 0.4962, 0.7252], ["O", 0.7344, 0.022, 0.5073], ["O", 0.6385, 0.9893, 0.9751], ["O", 0.1569, 0.7207, 0.787], ["Al", 0.9361, 0.8466, 0.1638], ["O", 0.8662, 0.8053, 0.0305], ["Al", 0.3372, 0.8878, 0.2025], ["Al", 0.6629, 0.1201, 0.3855], ["O", 0.884, 0.1519, 0.9407], ["Al", 0.0907, 0.0231, 0.214], ["O", 0.1687, 0.4128, 0.2078], ["Al", 0.2584, 0.0999, 0.032], ["O", 0.4144, 0.342, 0.8363], ["O", 0.727, 0.6353, 0.3662], ["O", 0.3463, 0.5108, 0.0462], ["O", 0.8227, 0.183, 0.3589], ["Lu", 0.9985, 0.4849, 0.1286], ["O", 0.6746, 0.6943, 0.6038], ["O", 0.8012, 0.087, 0.7419], ["Lu", 0.7241, 0.3936, 0.0066], ["O", 0.0932, 0.8496, 0.1886], ["O", 0.8511, 0.8175, 0.2918], ["O", 0.0732, 0.0176, 0.3739], ["O", 0.0357, 0.356, 0.9777], ["Lu", 0.6251, 0.1216, 0.6504], ["O", 0.455, 0.7832, 0.9079], ["O", 0.1101, 0.6416, 0.0408], ["Al", 0.5523, 0.3226, 0.2137], ["O", 0.1594, 0.389, 0.7576], ["O", 0.8571, 0.2812, 0.1324], ["Al", 0.7082, 0.858, 0.5617], ["O", 0.0178, 0.2481, 0.4736], ["O", 0.3079, 0.7519, 0.1244], ["O", 0.5909, 0.4903, 0.4792], ["Lu", 0.0492, 0.8235, 0.6348], ["O", 0.3233, 0.2394, 0.0434], ["Lu", 0.4022, 0.2718, 0.4336], ["Lu", 0.4987, 0.7347, 0.7159], ["O", 0.0655, 0.012, 0.609]]}, "run_times": ["r²SCAN and HSE06 on the channel's crystal in our DFT code (8 atoms): 8 s on 16 vCPUs (Intel Xeon).", "melt, quench and vibrations of the glass with PET-MAD, 6 runs (110 atoms): 2,992 to 3,443 s each on 4 vCPUs (AMD EPYC).", "r²SCAN relaxation of the glass in our DFT code, 6 runs (110 atoms): 153 to 963 s each on 16 vCPUs (AMD EPYC, Intel Xeon).", "levels of the glass in our DFT code, once with HSE06 and twice with dielectric-dependent PBE0, 6 runs (110 atoms): 305 to 1,086 s each on 16 vCPUs (AMD EPYC, Intel Xeon).", "melt and quench of the insulator on the channel with PET-MAD, 10 runs (285 atoms): 688 to 1,460 s each on 16 vCPUs (AMD EPYC, Intel Xeon).", "r²SCAN relaxation of the stack in our DFT code, 10 runs (381 atoms): 177 to 743 s each on 16 vCPUs (AMD EPYC, Intel Xeon)."]}